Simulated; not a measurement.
{"formula": "KLi2NpBr6", "space_group": "R3", "property": "refractive index and optical absorption", "method": {"name": "r²SCAN+rVV10 by independent particles, moved to HSE06's gap, without excitons, local fields, phonons or spin–orbit coupling", "program": "dft", "known_error": "We have no test on magnets, and in our tests on 54 other crystals with direct gaps over 1.2 eV, it missed the refractive index measured below the gap by 3% on average."}, "notes": ["In a magnet one shift for all transitions is crude, and those within an ion's own shell, which colour many such crystals, are missing. With Np, spin–orbit coupling could lower the edge by anything from almost nothing to about 1.2 eV, and no value from this spectrum is corrected for that. If p, d or f levels of Np form a band edge, spin–orbit coupling mixes them, which can brighten a weak or forbidden transition, though not one that parity forbids, and can shrink the spread between polarisations. r²SCAN+rVV10 misplaces the f levels of Np, so the transitions from or to them are unreliable.", "Spin–orbit coupling, which is left out, splits a partly filled f shell, and may change the gap and this spectrum markedly.", "The onsets share the error of HSE06's gap. We have no test on such magnets, and in our tests on four magnetic dioxides of actinides HSE06 missed the measured gap by 0.3 eV on average.", "The remaining notes are on the crystal's structure and ground state.", "A partly filled 5f shell has several states in r²SCAN, and a calculation can end in one that is up to 0.1 eV per atom above the lowest, with another gap and another ranking of the magnetic orders.", "The ground state's moments on neptunium are the spins alone, without the orbital moments that spin–orbit coupling brings. The real moments on neptunium, and their order, may be quite different, or they may vanish.", "r²SCAN puts the filled 5f levels of neptunium too high and the empty ones too low, so the real gap may be much wider than r²SCAN's, as it was by 1.5 to 2 eV in our tests of three dioxides.", "r²SCAN+rVV10 can choose the wrong magnetic order, or give one to a crystal that really has none."], "caution": "Some of these results are doubtful; see the notes after them.", "values": {"refractive_index_at_long_wavelengths": 1.76, "electronic_permittivity": 3.1, "refractive_index_at_589_nm": 1.79, "birefringence_at_long_wavelengths": 0.003, "birefringence_at_589_nm": 0.006, "abbe_number": 38, "onset_of_direct_absorption_at_1_per_μm_eV": 4.04, "onset_above_band_gap_eV": 0.2, "onset_of_direct_absorption_at_10_per_μm_eV": 5.16, "direct_absorption_at_589_nm_per_μm": 0, "efficiency_of_an_ideal_solar_cell_0.5_μm_thick_by_direct_absorption_percent": 0.1}, "structure": {"cell": {"a": 7.234, "c": 19.383}, "sites": [["K", "3a", 0, 0, 0], ["Li", "3a", 0, 0, 0.2118], ["Li", "3a", 0, 0, 0.7169], ["Np", "3a", 0, 0, 0.5205], ["Br", "9b", -0.0001, 0.3646, 0.4576], ["Br", "9b", 0.0868, 0.7481, 0.2891]], "relaxed_in": "r²SCAN+rVV10", "starting_structure": "a calculated one from the Alexandria database"}, "ground_state": {"method": "r²SCAN+rVV10", "program": "dft", "energy_above_hull_meV_per_atom": 61, "magnetic_order": "ferromagnetic", "kind_of_order_is_decided_in_this_method": false}, "notes_on_the_results": {"notes": ["Every transition is moved up by 1.86 eV, which makes the least direct gap 3.84 eV, as in HSE06. That is also its band gap.", "The transition across r²SCAN+rVV10's least direct gap, at Γ, is forbidden or nearly so: its Kane energy 2|p|²/m is under 0.01 eV. No transition at that point up to 3.0 eV higher has a mean Kane energy of 1 eV.", "Some polarisation reaches 1 per μm at 4.02 eV, but from 4.09 to 5.02 eV none does, and only at 5.13 eV do they all. By axis, it is first reached at 5.13 eV across c and 4.02 eV along c. In between, the strongest absorption falls back to 0.00 per μm, at 4.35 eV.", "Up to 11 eV, the mean ε₂, smoothed by 0.1 eV, has peaks of 1.5 at 5.3 eV, 0.45 at 5.9 eV, 3.1 at 8.0 eV and 5.6 at 9.9 eV.", "A weaker band lies below the main absorption, and the onset at 1 per μm may be either's.", "The remaining notes are on the crystal's structure and ground state.", "The magnetic order is undecided, since the lowest states are too close to rank with confidence."]}, "run_times": {"this_property": ["HSE06 single point with band energies, 2 runs (10 atoms, 3×3×3 k-mesh, bands at 4 k-points, spin-polarised): 2.1 to 3.1 min each on 16 vCPUs (Intel Xeon).", "PBEsol+U single point, 3 runs (10 atoms, 2×2×2 k-mesh, spin-polarised): 4 to 20 s each on 4 vCPUs (AMD EPYC), summing to 33 s.", "PBEsol+U search for the lowest filling of the orbitals (10 atoms, 2×2×2 k-mesh, spin-polarised, light settings): 22 s on 4 vCPUs (AMD EPYC).", "r²SCAN+rVV10 single point with independent-particle optics, 2 runs (10 atoms, 256 k-points, spin-polarised): 2.5 min (1 k-point for the optics, 32 empty bands) and 9.9 min (64 empty bands, k·p interpolation between the k-points) on 16 vCPUs (Intel Xeon).", "Together these used 4.8 vCPU-hours."]}}